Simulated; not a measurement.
{"formula": "Zn2V2O7", "space_group": "C2/c", "property": "surface energy and band edges", "of": {"face": "(0 0 1)", "termination": "Zn, with O at 0.79 Å beneath it as cut"}, "method": {"name": "r²SCAN on a slab, with HSE06 for the band edges that are marked so", "program": "dft", "known_error": "In our tests on ten faces, ionisation energies were on average 0.4 eV off in HSE06 and 0.8 in r²SCAN, and up to 1.1 and 1.7 too low (MgO), and seven faces' affinities 0.3 and 0.4 eV off on average, and up to 0.9 and 1.2; the surface energy is untested."}, "notes": ["The cut breaks 13.0 Zn–O (1.98 to 2.08 Å) bonds per nm², for the two new faces together.", "The slab is bare and stoichiometric. A learned potential (PET-OMat) chose its cut and starting positions, from which r²SCAN relaxed it, with its middle held. A reconstruction may have been missed.", "The remaining notes are on the crystal's structure and ground state.", "In our tests on thirteen oxides of pentavalent V, the gap in r²SCAN was from 13% narrower than the measured one to 30% wider, and more often wider."], "structure": {"cell": {"a": 7.466, "b": 8.264, "c": 10.099, "beta": 111.62}, "sites": [["Zn", "8f", 0.1774, 0.0744, 0.4792], ["V", "8f", 0.2439, 0.2546, 0.7937], ["O", "4e", 0, 0.6887, 0.25], ["O", "8f", 0.1108, 0.0962, 0.1048], ["O", "8f", 0.2151, 0.2704, 0.3617], ["O", "8f", 0.2162, 0.4167, 0.1143]], "relaxed_in": "r²SCAN", "starting_structure": "a calculated one from the Materials Project", "slab": {"atoms": 66, "thickness_A": 28.2, "surface_cell": {"a": 5.57, "b": 5.57, "gamma": 95.8}}}, "values": {"surface_energy_J_per_m2": 0.68, "ionisation_energy_eV": 7.05, "electron_affinity_eV": 4.25, "ionisation_energy_hse06_eV": 7.85, "electron_affinity_hse06_eV": 3.81, "gap_at_face_eV": 2.8, "tensile_surface_stress_averaged_over_directions_N_per_m": -1.4, "outer_atoms_move_out_from_slab_middle_A": {"Zn": -0.77}}, "ground_state": {"method": "r²SCAN", "program": "dft", "energy_above_hull_meV_per_atom": 0, "magnetic_order": "none"}, "run_times": {"this_property": ["The learned potential PET-OMat, first guess at the structure, which DFT may not use (22 atoms): 11 s on 4 vCPUs (AMD EPYC).", "The learned potential PET-OMat, screening and relaxations of candidate slabs, 4 runs: from 2.1 min (at most 128 atoms, 1 face) to 11 min (at most 128 atoms, 13 faces) on 16 vCPUs, summing to 22 min.", "r²SCAN relaxation in a fixed cell, 6 runs (cell with vacuum): from 95 s (44 atoms, 9 k-points, 7 steps) to 7.4 min (110 atoms, 6 k-points, 8 steps) on 16 vCPUs, summing to 25 min.", "r²SCAN single point, 9 runs (cell with vacuum): from 12 s (44 atoms, 9 k-points) to 2.4 min (110 atoms, 8 k-points) on 16 vCPUs, summing to 6.4 min.", "r²SCAN single point, 3 runs (22 atoms): from 12 s (48 k-points) to 16 s (40 k-points) on 4 vCPUs (AMD EPYC), summing to 41 s.", "r²SCAN single point with band energies, 3 runs (cell with vacuum): from 2.5 min (66 atoms, 16 k-points, bands at 38 k-points) to 8.6 min (110 atoms, 8 k-points, bands at 22 k-points) on 16 vCPUs (Intel Xeon), summing to 14 min.", "r²SCAN single point with band energies, 2 runs (22 atoms, 30 k-points, bands at 1 k-point): 9 s each on 4 vCPUs (AMD EPYC).", "HSE06 single point with band energies (22 atoms, 30 k-points, bands at 2 k-points): 52 s on 16 vCPUs (AMD EPYC).", "HSE06 single point, 3 runs (cell with vacuum): from 6.0 min (44 atoms, 9 k-points) to 24 min (66 atoms, 3 k-points) on 16 vCPUs (AMD EPYC), summing to 37 min.", "Together these used 28 vCPU-hours.", "These runs were for 3 cuts of its faces together."]}}